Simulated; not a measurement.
{"property": "capture of carriers at a defect's level", "host": "monoclinic HfO₂", "formula": "HfO2", "space_group": "P2_1/c", "defect": "Lu on a site of Hf next to Sr on a site of Hf", "symbol": "Lu_Hf–Sr_Hf", "level": "(0/-1)", "series": ["Capture at the levels of Lu_Hf–Sr_Hf in monoclinic HfO₂", "Capture at the (0/-1) level of Lu_Hf in monoclinic HfO₂, alone and with a neighbouring defect", "Capture at the (0/-1) level of Sr_Hf in monoclinic HfO₂, alone and with a neighbouring defect"], "method": "Every value is calculated by DFT, and not measured, in our plane-wave PAW DFT code. Each is under its method's name: the screened hybrid HSE06; DD-r²SCAN, which is r²SCAN with a share of 1/ε∞ = 0.22 of unscreened exact exchange; the middle-range hybrid HISS; or plain r²SCAN, whose gap is too narrow. The cell has 144 sites, on r²SCAN's lattice, with one mean-value k-point and smooth cutoffs centred on 510 eV (HSE06 and HISS) and 540 eV (DD-r²SCAN and r²SCAN). Each charge's start came from a search of many sites, shapes and spins in r²SCAN and HSE06, on an earlier build. HSE06 relaxed those starts. To find two states that a downhill path joins, one charge's structure is then given the other charge and relaxed. Each method relaxed both states at those spins, and followed each along the line through the minima, with closed shells kept unpolarised. Lower electronic states were searched for at both minima's structures, and not at the other points. The points take a looser SCF tolerance than the default, which moved a test's energy by under 0.2 meV. Where the carrier leaves its orbital on the defect, the difference of the two curves is extended as a straight line. Levels have Kumagai and Oba's correction (Phys. Rev. B 89, 195205), and count from that method's own band edges. The ions beyond the cell are added, as a second vibration that a point charge displaces, to the relaxation energies, Huang–Rhys factors, light, barriers and cross-sections. Cross-sections follow Alkauskas, Yan and Van de Walle (Phys. Rev. B 90, 075202), on each method's anharmonic curves. All take HSE06's electron–phonon coupling with the bands within 26 meV of the edge, uncorrected for the cell's charge, and a point charge's Sommerfeld factor at HSE06's harmonic mean mass. That analysis is by our own code. There is no spin–orbit coupling, dispersion term, vibrational entropy or narrowing of the gap by vibrations.", "lab_check": {"result": "This kind missed most of the marks that were set before it was compared with measurements. Only its levels passed. The figures are HSE06's, mostly for Si, Ge and GaN, and no gate oxide or silicon nitride was checked.", "levels": "Passed in HSE06 and DD-r²SCAN, and missed in the other two. 55 of 57 were found, and missed by 0.13 eV on average (10% of the gap), and by up to 0.67. DD-r²SCAN's missed by 0.13, HISS's by 0.18 and r²SCAN's by 0.28. Differences within a host missed by 0.14 eV, which is 90% of their mean size, though those over 0.2 eV had the right sign in 93% of pairs. The only three in oxides (Ga₂O₃ and ZnO) were all about 0.4 eV too shallow (34 to 71% of their depth). HSE06's gaps of GaN and AlN are 8% too narrow, and the other hybrids' 5 to 16% too wide. Oxides' gaps may be further off.", "relaxation_energies": "Missed. 20 were too large by 0.17 eV on average (53% of the measured mean), as an offset and not a factor, and the other hybrids' were larger still. In GaN about 0.07 eV of that comes from how the measured ones are defined. Changes within a host were good to 28%, and those over 0.1 eV had the right sign in 96% of pairs. Ten phonon energies were 37% too low, largely as they leave out the ions beyond the cell.", "light": "Missed. All 16 energies were too low, by 0.45 eV on average (17%; DD-r²SCAN's missed by 12% and HISS's by 11%) and by up to 1.3 in ZnO, though changes over 0.2 eV within a host all had the right sign. Ten widths in GaN were within 11% on average, but their order was unreliable.", "cross_sections": "Missed badly. 30 of 44 got a value. The 16 that release under three times their relaxation energy were off by a median factor of 10, and by up to 10⁵. The other 14 were off by a median factor of about 6,000, and by up to 10¹⁰ or more, nearly all too low, as were all 7 at attractive centres.", "barriers": "Missed. The cross-sections' own had a value for only 11, which missed by 0.02 eV on average, or as much as their size. Of the 16 classical barriers on the curves, 8 were under 0.1 eV, and the rest were 0.12 to 2.3 eV. So a high barrier or a small cross-section here doesn't show that the real capture is slow."}, "known_error": "A random sample, of 69 levels of 25 defects, was repeated in HSE06 in a cell about twice as large, at one k-point. In gaps over 2 eV the levels moved by 0.3% of the gap on average, the relaxation energies by 1.5% of their mean and the barriers by 5% of theirs. In narrower gaps those were 1.3%, 7% and 27%, the last mostly in a few cases. Cross-sections typically moved under twofold, but at worst by over 10⁵ (in Ge). By the later, fuller set of those repeats, about one in nine distances between the minima, and one in seven Huang–Rhys factors, moved by 10% or more. Searching 26 crossings in all coordinates changed their barriers by about 20% of their mean, and lowered 5 by over 0.1 eV. In a small cell, VASP's HSE06 repeated 172 sums of the two relaxation energies to 0.3% of their mean in the wider gaps, and to 0.5% in the narrower. In one more it ended in another electronic state, and was 55% higher. A barrier that rests on an extended curve is rough. Searching 61 defects again, with three times the random moves, found a lower state at 7 of their 183 stable charges (4%).", "definitions": "Q is the mass-weighted distance along the straight line from the higher charge's minimum (x = 0) to the lower's (x = 1). A charge's relaxation energy is its energy at the other's structure above its own minimum. Its phonon energy is from the cell's curvature along Q about that minimum, and its Huang–Rhys factor counts the phonons in its relaxation. A barrier on the curves is the least classical energy at which the two states meet, with the carrier at its band's edge. Tunnelling or a crossing off the line can make a real activation energy far lower, and a repulsive centre's field adds to it. Marcus's is (released − λ)²/4λ, for the mean relaxation energy λ, where the two are within twofold. A capture is inverted if it releases more than the final charge's relaxation energy. Light's energies are vertical ones, between the level and that band's edge. They're given where they lie in the gap and both charges keep the carrier on the defect, and don't show that it glows. A width is at half height, for a Gaussian. It takes one vibration along the line for all those in the cell, and so is narrower than they would give wherever soft and stiff ones both take part. A cross-section is for direct capture by many phonons alone, into one final structure, and is the coefficient over √(3kT/m), with the density-of-states mass. It leaves out capture through excited or hydrogen-like states, other vibrations, Auger capture and light, so a real one can be far larger. The carrier is taken to be in its band, though many oxides trap holes by themselves. A host's atom between the sites, with an empty site beside it, has sometimes just swung aside by about 1 Å, with its bonds whole. A small v is a vacancy.", "notes_with_values_in_HSE06_unless_they_name_another_method": ["In this host HSE06 traps a hole with no defect, about 0.11 eV from its band's edge. So a defect binds one only by as much as its level is deeper than that.", "Some of these results are doubtful; see the notes after them."], "band_gap_eV": {"HSE06": 5.72, "DD-r²SCAN": 6.58, "HISS": 6.58, "r²SCAN": 4.59}, "level_above_valence_band_eV": {"HSE06": 0.9, "DD-r²SCAN": 1.29, "HISS": 1.37, "r²SCAN": 0.24}, "distance_between_the_minima_u½Å": {"HSE06": 3.34, "DD-r²SCAN": 3.35, "HISS": 3.43, "r²SCAN": 2.88}, "longest_move_of_an_atom_Å": {"HSE06": 0.17, "DD-r²SCAN": 0.16, "HISS": 0.16, "r²SCAN": 0.27}, "part_of_each_relaxation_energy_from_ions_beyond_the_cell_eV": 0.28, "states": [{"charge": 0, "net_spin_μB": 1, "structure_in_HSE06": "One O lies between the sites, with 1 O at 1.31 Å, 1 Hf at 2.43 Å, 1 Lu at 2.48 Å and 1 Sr at 2.48 Å. One Lu lies on a 7-fold site of Hf, with 7 O at 2.15 to 2.48 Å. One Sr lies on a 7-fold site of Hf, with 7 O at 2.24 to 2.53 Å. A 3-fold site of O is empty, 1.64 Å from the O, 2.17 Å from the Lu and 2.14 Å from the Sr.", "relaxation_is_a_rough_one_from_an_extended_curve_in": "HSE06, DD-r²SCAN and r²SCAN", "relaxation_energy_eV": {"HSE06": 1.18, "DD-r²SCAN": 1.28, "HISS": 1.44, "r²SCAN": 0.68}, "phonon_energy_meV": {"HSE06": 29, "DD-r²SCAN": 30, "HISS": 31, "r²SCAN": 22}, "Huang_Rhys_factor": {"HSE06": 34.0, "DD-r²SCAN": 37.0, "HISS": 41.0, "r²SCAN": 21.0}}, {"charge": -1, "net_spin_μB": 0, "structure_in_HSE06": "One O lies between the sites, with 1 O at 1.45 Å, 1 Hf at 2.27 Å, 1 Lu at 2.38 Å and 1 Sr at 2.40 Å. One Lu lies on a 7-fold site of Hf, with 7 O at 2.14 to 2.38 Å. One Sr lies on a 7-fold site of Hf, with 7 O at 2.26 to 2.48 Å. A 3-fold site of O is empty, 1.62 Å from the O, 2.08 Å from the Lu and 2.10 Å from the Sr.", "relaxation_energy_eV": {"HSE06": 1.41, "DD-r²SCAN": 1.47, "HISS": 1.56, "r²SCAN": 1.05}, "phonon_energy_meV": {"HSE06": 29, "DD-r²SCAN": 29, "HISS": 30, "r²SCAN": 28}, "Huang_Rhys_factor": {"HSE06": 43.0, "DD-r²SCAN": 44.0, "HISS": 47.0, "r²SCAN": 31.0}}], "electron_capture": {"reaction": "Lu_Hf–Sr_Hf(0) + e⁻ → Lu_Hf–Sr_Hf(-1)", "centre": "neutral", "energy_released_eV": {"HSE06": 4.82, "DD-r²SCAN": 5.29, "HISS": 5.21, "r²SCAN": 4.35}, "barrier_rests_on_an_extended_curve_in": "r²SCAN", "barrier_on_the_curves_eV": {"DD-r²SCAN": "over 2.5"}, "Marcus's_barrier_eV": {"HSE06": 2.4, "DD-r²SCAN": "over 2.5", "HISS": 2.29, "r²SCAN": "over 2.5"}, "emitted_light_eV": {"HSE06": 3.41, "DD-r²SCAN": 3.82, "HISS": 3.65, "r²SCAN": 3.3}, "its_width_at_0_K_eV": {"HSE06": 0.57, "DD-r²SCAN": 0.58, "HISS": 0.59, "r²SCAN": 0.53}, "doubts_on_the_cross_section": "In HSE06 the capture releases over three times its relaxation energy, where one vibration gives far too little, and other routes usually take over. The coupling along the line is very weak, as it is where symmetry forbids it, so other vibrations, or a band just past the edge, may carry the capture.", "direct_multiphonon_cross_section_at_300_K_cm²": {"HSE06": "under 1e-24", "DD-r²SCAN": "under 1e-24", "HISS": "under 1e-24", "r²SCAN": "under 1e-24"}, "in_HSE06": {"coupling_eV_per_u½Å": 0.0026, "coupling_taken_at": "Lu_Hf–Sr_Hf(0)", "Sommerfeld_factor_at_300_K": 1.0}}, "hole_capture": {"reaction": "Lu_Hf–Sr_Hf(-1) + h⁺ → Lu_Hf–Sr_Hf(0)", "centre": "attractive", "energy_released_eV": {"HSE06": 0.9, "DD-r²SCAN": 1.29, "HISS": 1.37, "r²SCAN": 0.24}, "barrier_rests_on_an_extended_curve_in": "HSE06, DD-r²SCAN and r²SCAN", "barrier_on_the_curves_eV": {"HSE06": 0.02, "DD-r²SCAN": 0.0, "HISS": 0.0, "r²SCAN": 0.08}, "Marcus's_barrier_eV": {"HSE06": 0.03, "DD-r²SCAN": 0.0, "HISS": 0.0, "r²SCAN": 0.11}, "absorbed_light_that_frees_the_carrier_eV": {"HSE06": 2.31, "DD-r²SCAN": 2.76, "HISS": 2.93, "r²SCAN": 1.29}, "doubts_on_the_cross_section": "A value over 1.4e-14 cm² passes what s-wave scattering allows at 300 K, so it only shows that the capture is very fast.", "direct_multiphonon_cross_section_at_300_K_cm²": {"HSE06": 1.5e-13, "DD-r²SCAN": 3e-13, "HISS": 3e-13, "r²SCAN": 1.5e-14}, "its_range_among_the_hybrids_in_decades": 0.3, "in_HSE06": {"coupling_eV_per_u½Å": 0.022, "coupling_taken_at": "Lu_Hf–Sr_Hf(0)", "Sommerfeld_factor_at_300_K": 15.0, "coefficient_at_300_K_cm³_per_s": 9.7e-07, "cross_section_cm²": {"150 K": 2.9e-13, "450 K": 9.6e-14}, "its_activation_energy_near_300_K_eV": -0.03}}, "agreement_between_methods": {"the_level_lies": {"in the gap's lower half": "HSE06, DD-r²SCAN, HISS and r²SCAN"}, "the_lower_barrier_on_the_curves_is": {"the hole's": "HSE06, DD-r²SCAN, HISS and r²SCAN"}, "the_electron's_capture_is": {"inverted": "HSE06, DD-r²SCAN, HISS and r²SCAN"}, "the_hole's_capture_is": {"not inverted": "HSE06, HISS and r²SCAN", "inverted": "DD-r²SCAN"}, "range_of_λ_among_the_hybrids_as_percent_of_its_mean": 15}, "atoms_in_HSE06": {"orbital_that_takes_the_carrier": "By Löwdin's projections at x = 0.5 and one k-point, which can make like atoms differ, it has 44% on O1 (mostly p), 31% on O2 (mostly p) and 8% on O3 (mostly p), and 2% on the half of the atoms that is furthest from the defect.", "bonds_and_near_distances_that_change_most_Å_from_0_to_-1": ["Hf2–O1 2.427 → 2.270", "O2–O1 1.310 → 1.449", "O2–Sr1 2.534 → 2.401", "Hf2–O2 2.238 → 2.117", "Hf2–O13 2.085 → 2.196", "Hf3–O2 2.268 → 2.164"], "columns": "atom | place at x = 0, in Å from the defect's middle | move to x = 1, in Å | moments at x = 0 and 1, in μB | Bader charges likewise", "nearest_atoms": ["O1 | 0.27 0.38 -0.98 | 0.04 0.01 0.03 | 0.47 0.00 | -0.38 -0.72", "Lu1 | -1.70 1.16 0.30 | 0.10 -0.03 -0.06 | 0.01 0.00 | 2.22 2.23", "Sr1 | 1.29 -1.63 0.05 | -0.01 0.05 -0.04 | 0.02 0.00 | 1.59 1.58", "O2 | 0.25 -0.48 -1.96 | 0.09 -0.14 -0.02 | 0.38 0.00 | -0.48 -0.78", "O3 | -0.38 2.71 -0.39 | -0.03 0.10 0.04 | 0.05 0.00 | -1.33 -1.35", "O4 | -3.21 2.31 1.37 | 0.03 -0.02 -0.02 | 0.00 0.00 | -1.41 -1.42", "O5 | -0.76 1.74 2.21 | 0.01 -0.01 0.00 | 0.00 0.00 | -1.38 -1.38", "O6 | -2.34 -0.39 -1.13 | -0.01 0.00 -0.02 | 0.00 0.00 | -1.40 -1.40", "O7 | -2.76 2.23 -1.33 | 0.01 -0.01 -0.01 | 0.00 0.00 | -1.41 -1.41", "O8 | 2.13 -3.09 1.52 | -0.01 0.01 -0.01 | 0.00 0.00 | -1.40 -1.40", "O9 | -0.73 -2.50 -0.42 | -0.02 0.00 0.04 | 0.01 0.00 | -1.37 -1.37", "O10 | -2.71 -0.45 1.56 | 0.02 -0.01 -0.02 | 0.00 0.00 | -1.41 -1.42", "O11 | 2.52 -3.10 -1.31 | 0.01 0.00 -0.01 | 0.00 0.00 | -1.40 -1.40", "Hf1 | 0.98 0.82 2.70 | 0.00 -0.01 0.00 | 0.00 0.00 | 2.71 2.71", "Hf2 | 1.87 0.85 -2.74 | -0.11 -0.05 0.09 | 0.01 0.00 | 2.76 2.77", "Hf3 | -1.42 -1.99 -2.27 | 0.07 0.04 0.01 | 0.00 0.00 | 2.73 2.75", "O12 | 4.42 -3.30 2.23 | -0.01 0.00 0.00 | 0.00 0.00 | -1.35 -1.36", "O13 | 2.86 2.27 -3.91 | -0.02 0.00 0.03 | 0.00 0.00 | -1.40 -1.41"]}, "curves_in_HSE06": {"columns": "x | Q in u½Å | the cell's energy in eV above its own minimum, of Lu_Hf–Sr_Hf(0) | of Lu_Hf–Sr_Hf(-1). Brackets mark a point that the curve leaves out, as one charge's electrons are changing their state there or before it, and a dash one that wasn't obtained.", "points": ["-1.39 | -4.66 | 2.616 | 6.849", "-1.05 | -3.50 | 1.415 | 4.933", "-0.70 | -2.35 | 0.615 | 3.375", "-0.36 | -1.22 | 0.157 | 2.134", "0.00 | 0.00 | 0.000 | 1.131", "0.25 | 0.84 | 0.068 | 0.630", "0.50 | 1.67 | 0.258 | 0.278", "0.75 | 2.51 | 0.532 | 0.069", "1.00 | 3.34 | (0.758) | 0.000", "1.36 | 4.53 | (0.910) | 0.137", "1.74 | 5.83 | (1.345) | 0.596", "2.14 | 7.17 | – | 1.394", "2.57 | 8.60 | – | 2.586"]}, "host_crystal": {"primitive_cell_Å": ["5.1136 0.0000 -0.0068", "0.0000 5.1816 0.0000", "-0.8647 0.0000 5.2237"], "supercell_matrix": [[-1, 2, -1], [1, 2, 1], [2, -1, -1]], "nearest_image_Å": 12.4, "means_over_directions_in_r²SCAN": {"optical_permittivity": 4.55, "static_permittivity": 17.6, "mean_longitudinal_optical_phonon_meV": 83}, "masses_of_one_band_and_valley_in_HSE06": {"electron": {"density_of_states": 1.6, "harmonic_mean": 1.3}, "hole": {"density_of_states": 3.1, "harmonic_mean": 2.7}}}, "notes_on_the_results": {"notes_with_values_in_HSE06_unless_they_name_another_method": ["This Lu_Hf–Sr_Hf(-1) lies 0.06 eV above the lowest that was found at that charge. The level between the two charges' lowest states is at 0.84 eV from the valence band's edge."]}, "run_times": ["HSE06 relaxation and search for lower electronic states in our DFT code, 3 runs (144 atoms): 31 to 36 s each on one H100.", "HSE06 in our DFT code: both charges' relaxations, the points of both curves, and the searches for lower electronic states (144 atoms): 320 s on one H100.", "HSE06 relaxation of the perfect supercell, and band edges in the primitive cell, in our DFT code (144 atoms): 19 s on one H200.", "HSE06 electron–phonon couplings with the band edges in our DFT code (144 atoms): 158 s on one H100.", "DD-r²SCAN in our DFT code: both charges' relaxations, the points of both curves, and the searches for lower electronic states (144 atoms): 294 s on one H100.", "DD-r²SCAN relaxation of the perfect supercell, and band edges in the primitive cell, in our DFT code (144 atoms): 17 s on one H200.", "HISS in our DFT code: both charges' relaxations, the points of both curves, and the searches for lower electronic states (144 atoms): 289 s on one H100.", "HISS relaxation of the perfect supercell, and band edges in the primitive cell, in our DFT code (144 atoms): 49 s on one H200.", "r²SCAN in our DFT code: both charges' relaxations, the points of both curves, and the searches for lower electronic states (144 atoms): 1,456 s on 32 vCPUs (AMD EPYC 9755).", "r²SCAN relaxation of the perfect supercell, and band edges in the primitive cell, in our DFT code (144 atoms): 20 s on 32 vCPUs (AMD EPYC)."]}